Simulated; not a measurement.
{"formula": "SrMn4S8", "space_group": "R-3m", "property": "magnetic moments under pressure", "method": {"name": "r²SCAN, from cells of slightly less and more volume with the shape and atoms relaxed, at 0 K", "program": "dft", "known_error": "In our tests of r²SCAN on three strongly magnetic metals, the net moment's fall with pressure was within 12% of the measured one in two of them, but three times too small in YFe₂, and in 29 crystals whose d ln m/d ln V was 1 or more, another meta-GGA found no magnetic order in half, and typically differed by a factor of two in the rest."}, "notes": ["The remaining notes are on the crystal's structure and ground state.", "Without a U, r²SCAN can turn an insulating sulfide or selenide with moments into a metal, as r²SCAN did GaV₄S₈ in our tests, though most such metals had no gap in HSE06 either.", "r²SCAN can give a metal moments that are too large, or that the real one lacks, and can choose the wrong order."], "caution": "The crystal's structure or ground state is in some doubt; see the notes after the results.", "structure": {"cell": {"a": 6.92, "c": 21.363}, "sites": [["Sr", "3a", 0, 0, 0], ["Mn", "3b", 0, 0, 0.5], ["Mn", "9d", 0.5, 0, 0.5], ["S", "6c", 0, 0, 0.2275], ["S", "18h", 0.1715, 0.8285, 0.5614]], "relaxed_in": "r²SCAN", "starting_structure": "a calculated one, made by putting other elements into a structure from the Materials Project or the Crystallography Open Database and relaxing it with the learned potential PET-OMat"}, "values": {"log_moment_slope_with_log_volume": 0.41, "hydrostatic_bulk_modulus_GPa": 37.2}, "ground_state": {"method": "r²SCAN", "program": "dft", "energy_above_hull_meV_per_atom": 35, "magnetic_order": "ferrimagnetic", "kind_of_order_is_decided_in_this_method": false}, "notes_on_the_results": {"notes": ["With 2% less and more volume (steps of 0.02 in ln V), and the shape and atoms relaxed, in the same magnetic order, the pressure changes by +0.77 and −0.72 GPa, which is a bulk modulus of 37.2 GPa. Each 1% of volume changes a by 0.24% and c by 0.53%.", "The integral of the spin density's size, which is 1.19 μB per atom, changes by −0.83% when squeezed and by +0.83% when stretched, so d ln m/d ln V is 0.41. The net moment changes by +0.068 and −0.065 μB per formula unit.", "The remaining notes are on the crystal's structure and ground state.", "The magnetic order is undecided, since the lowest states are too close to rank with confidence.", "The Mn ions lie on a symmetry axis and, by a rough count from the net moment, may have their d level partly filled. Uniform strains that split it led to no clearly lower state, but no run started from a Jahn–Teller distortion that alternates from ion to ion. So r²SCAN could have missed a gap that needs such a distortion, or an order of the orbitals or charges."]}, "run_times": {"this_property": ["r²SCAN relaxation in a fixed cell, 5 runs (13 atoms, 7×7×7 k-mesh, spin-polarised): from 19 s (1 step) to 37 s (3 steps) on 16 vCPUs, summing to 2.4 min."]}}